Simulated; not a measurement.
{"formula": "SiC", "space_group": "R3m", "property": "surface energy and band edges", "of": {"face": "(1 0 -1 4)", "terminations": ["Si (out of Si4C4), with C (out of SiC) at 0.28 Å, Si (out of SiC) at 0.42 Å, half a plane of Si4C4 at 1.03 Å, 2 C (out of SiC2) at 1.38 Å, 2 Si at 1.52 Å, C at 1.68 Å, Si at 1.82 Å, half a plane of C at 2.01 Å, SiC (out of Si2C) at 2.12 Å and Si at 2.24 Å beneath it as cut", "Si (out of Si2C), with half a plane of C at 0.14 Å, Si (out of SiC2) at 0.70 Å, C at 0.84 Å, half a plane of Si4C4 at 1.17 Å, Si at 1.40 Å, SiC at 1.54 Å, C (out of SiC) at 1.68 Å, Si (out of SiC) at 1.82 Å, C at 1.96 Å, Si3C4 (out of Si4C4) at 2.26 Å and Si at 2.52 Å beneath it as cut"]}, "method": {"name": "r²SCAN on a slab, with HSE06 for the band edges that are marked so", "program": "dft", "known_error": "In our tests on ten faces, ionisation energies were on average 0.4 eV off in HSE06 and 0.8 in r²SCAN, and up to 1.1 and 1.7 too low (MgO), and seven faces' affinities 0.3 and 0.4 eV off on average, and up to 0.9 and 1.2; the surface energy is untested."}, "notes": ["The band edges given are the crystal's own.", "Broken Si–C bonds may be left dangling, and a face that rebonds can have a far lower energy and other band edges.", "The surface stress is rough: in our test on one face of a metal, it went from 0.8 to 1.9 N/m with the mesh and the thickness.", "The cut isn't flat, but goes round some atoms.", "The cut breaks 13.5 Si–C (1.88 to 1.89 Å) bonds per nm², for the two new faces together.", "The slab's two sides differ, so its energy and stress are their means, and any pair of numbers is in the order of the terminations.", "The slab is bare and stoichiometric. A learned potential (PET-OMat) chose its cut and starting positions, from which r²SCAN relaxed it, with its middle held. A reconstruction may have been missed.", "The remaining notes are on the crystal's structure and ground state.", "The gap in r²SCAN is typically 20 to 30% too narrow, by our tests."], "caution": "Some of these results are doubtful; see the notes after them.", "structure": {"cell": {"a": 3.079, "c": 143.503}, "sites": [["Si", "3a", 0, 0, 0], ["Si", "3a", 0, 0, 0.0351], ["Si", "3a", 0, 0, 0.0877], ["Si", "3a", 0, 0, 0.1404], ["Si", "3a", 0, 0, 0.193], ["Si", "3a", 0, 0, 0.2456], ["Si", "3a", 0, 0, 0.2983], ["Si", "3a", 0, 0, 0.3509], ["Si", "3a", 0, 0, 0.4035], ["Si", "3a", 0, 0, 0.4386], ["Si", "3a", 0, 0, 0.5088], ["Si", "3a", 0, 0, 0.5439], ["Si", "3a", 0, 0, 0.614], ["Si", "3a", 0, 0, 0.6491], ["Si", "3a", 0, 0, 0.7193], ["Si", "3a", 0, 0, 0.7895], ["Si", "3a", 0, 0, 0.8246], ["Si", "3a", 0, 0, 0.8947], ["Si", "3a", 0, 0, 0.9298], ["C", "3a", 0, 0, 0.0132], ["C", "3a", 0, 0, 0.0483], ["C", "3a", 0, 0, 0.1009], ["C", "3a", 0, 0, 0.1535], ["C", "3a", 0, 0, 0.2062], ["C", "3a", 0, 0, 0.2588], ["C", "3a", 0, 0, 0.3115], ["C", "3a", 0, 0, 0.3641], ["C", "3a", 0, 0, 0.4167], ["C", "3a", 0, 0, 0.4518], ["C", "3a", 0, 0, 0.5219], ["C", "3a", 0, 0, 0.557], ["C", "3a", 0, 0, 0.6272], ["C", "3a", 0, 0, 0.6623], ["C", "3a", 0, 0, 0.7325], ["C", "3a", 0, 0, 0.8026], ["C", "3a", 0, 0, 0.8377], ["C", "3a", 0, 0, 0.9079], ["C", "3a", 0, 0, 0.943]], "relaxed_in": "r²SCAN", "starting_structure": "a calculated one from the Materials Project", "slab": {"atoms": 228, "thickness_A": 16.0, "surface_cell": {"a": 3.08, "b": 47.97, "gamma": 90.0}}}, "values": {"mean_surface_energy_J_per_m2": 3.84, "ionisation_energy_eV": [5.83, 5.68], "electron_affinity_eV": [3.62, 3.46], "ionisation_energy_hse06_eV": [6.13, 5.99], "electron_affinity_hse06_eV": [3.39, 3.26], "work_function_eV": [4.77, 4.61], "mean_tensile_surface_stress_averaged_over_directions_N_per_m": -0.9, "outer_atoms_move_out_from_slab_middle_A": [{"Si": -0.34}, {"Si": -0.19}]}, "measured": ["Measured on SiC (6H, P63mc): electron affinity 3.8 eV.", "Measured on SiC (4H, P63mc): electron affinity 3.1 eV.", "Measured on SiC (6H, P63mc): electron affinity 3.45 eV.", "Measured on SiC (4H, P63mc): electron affinity 3.8 eV (approximate value).", "Measured on SiC (6H, P63mc): electron affinity 3.7 eV (300 K).", "Measured on SiC (phase not stated): ionisation energy 6.5 eV (approximate value).", "Measured on SiC (cubic, F-43m): ionisation energy 7 eV (photoemission threshold).", "Measured on SiC (phase not stated): ionisation energy 6.46 eV (p-type; sum of electron affinity and band gap).", "Measured on SiC (hexagonal, P63mc): mean surface energy 3 J/m².", "Measured on SiC (phase not stated): mean surface energy 2.8 J/m² (ceramic).", "Measured on SiC (phase not stated): work function 3.5 eV (effective Richardson value, thermionic emission).", "Measured on SiC (phase not stated): work function 4.4 eV.", "Measured on SiC (hexagonal (listed as wurtzite), P63mc): work function 4.4 eV.", "Measured on SiC (hexagonal, P63mc): work function 4.4 eV (300 K).", "Measured on SiC (phase not stated): work function 3.5 eV (apparent (Richardson) work function, thermionic emission).", "Measured on SiC (phase not stated): work function 3.5 eV (thermionic emission)."], "ground_state": {"method": "r²SCAN", "program": "dft", "energy_above_hull_meV_per_atom": 0, "magnetic_order": "none"}, "notes_on_the_results": {"notes": ["The slab has no gap, because its faces have states of their own or charge passes between them. Moments or a larger reconstruction could open a gap and lower the energy.", "HSE06 was run on a mesh that is coarse for a slab with no gap, so its band edges are less sure.", "Another cut of this face gives 3.73 J/m², as the mean of its two sides."]}, "run_times": {"this_property": ["The learned potential PET-OMat, first guess at the structure, which DFT may not use (38 atoms): 11 s on 4 vCPUs (Intel Xeon).", "The learned potential PET-OMat, screening and relaxations of candidate slabs, 7 runs: from 7 s (at most 128 atoms) to 4.9 min (at most 200 atoms, 9 faces) on 16 vCPUs, summing to 12 min.", "r²SCAN single point, 31 runs: from 23 s (76 atoms, 49 k-points, cell with vacuum) to 21 min (228 atoms, 36 k-points, cell with vacuum) on 16 vCPUs, summing to 3.5 h.", "r²SCAN single point, 4 runs (38 atoms): from 32 s (49 k-points) to 1.7 min (70 k-points) on 4 vCPUs (Intel Xeon), summing to 4.3 min.", "r²SCAN relaxation in a fixed cell, 15 runs (cell with vacuum): from 2.0 min (152 atoms, 6 k-points, 9 steps) to 12 min (228 atoms, 12 k-points, 7 steps) on 16 vCPUs, summing to 99 min.", "HSE06 single point with band energies (38 atoms, 64 k-points, bands at 1 k-point): 45 s on 16 vCPUs (Intel Xeon).", "r²SCAN single point with band energies, 2 runs (38 atoms, bands at 1 k-point): 20 s (49 k-points) and 23 s (64 k-points) on 4 vCPUs (Intel Xeon).", "HSE06 single point, 4 runs (152 atoms, 7 k-points, cell with vacuum): 11 to 25 min each on 16 vCPUs, summing to 79 min.", "HSE06 single point (152 atoms, 7 k-points, cell with vacuum): 7.4 min on 32 vCPUs (AMD EPYC).", "Together these used 112 vCPU-hours.", "These runs were for 6 cuts of its faces together."]}}